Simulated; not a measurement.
{"formula": "Rb2Ga4O7", "space_group": "P-31m", "property": "refractive index and optical absorption", "method": {"name": "r²SCAN by independent particles, moved to HSE06's gap, without excitons, local fields, phonons or spin–orbit coupling", "program": "dft", "known_error": "In our tests on 54 crystals with direct gaps over 1.2 eV, it missed the refractive index measured below the gap by 3% on average, while Abbe numbers were about a quarter too high, and absorption near the edge was often only half the measured."}, "notes": ["The remaining notes are on the crystal's structure and ground state.", "The gap in r²SCAN is typically 20 to 30% too narrow, by our tests."], "structure": {"cell": {"a": 5.177, "c": 6.901}, "sites": [["Rb", "2c", "1/3", "2/3", 0], ["Ga", "2d", "1/3", "2/3", 0.5], ["Ga", "2e", 0, 0, 0.272], ["O", "1a", 0, 0, 0], ["O", "6k", 0.3486, 0, 0.3416]], "relaxed_in": "r²SCAN", "starting_structure": "a calculated one, made by putting other elements into a structure from the Materials Project or the Crystallography Open Database and relaxing it with the learned potential PET-OMat"}, "values": {"refractive_index_at_long_wavelengths": 1.84, "electronic_permittivity": 3.39, "refractive_index_at_589_nm": 1.87, "refractive_index_at_589_nm_by_polarisation": {"across c": 1.88, "along c": 1.85}, "birefringence_at_long_wavelengths": 0.03, "birefringence_at_589_nm": 0.031, "abbe_number": 45, "onset_of_direct_absorption_at_1_per_μm_eV": 4.79, "onset_above_band_gap_eV": 0.06, "onset_of_direct_absorption_at_10_per_μm_eV": 5.51, "direct_absorption_at_589_nm_per_μm": 0, "efficiency_of_an_ideal_solar_cell_0.5_μm_thick_by_direct_absorption_percent": 0.0}, "ground_state": {"method": "r²SCAN", "program": "dft", "energy_above_hull_meV_per_atom": 30, "magnetic_order": "none"}, "notes_on_the_results": {"notes": ["Every transition is moved up by 1.07 eV, which makes the least direct gap 4.74 eV, as in HSE06. That is also its band gap.", "The transition across r²SCAN's least direct gap, at Γ, is allowed: its Kane energy 2|p|²/m is 2.73 eV, as a mean over polarisations (0.00 across c and 8.2 along c). Another strong transition lies only 0.08 eV higher, and isn't counted.", "Some polarisation reaches 1 per μm at 4.74 eV, and at 4.85 eV all of them do, a spread of 0.10 eV. By axis, it is first reached at 4.85 eV across c and 4.74 eV along c.", "Up to 12 eV, the mean ε₂, smoothed by 0.1 eV, has peaks of 2.8 at 8.9 eV and 4.3 at 10.7 eV.", "The onsets share the error of HSE06's gap. In our tests on crystals other than halides to which it gave 4 to 6 eV, HSE06 missed 14 measured band gaps by 0.4 eV on average, nearly always too narrow, and 28 edges of absorption by as much, either way."]}, "run_times": {"this_property": ["HSE06 single point with band energies (13 atoms, 48 k-points, bands at 2 k-points): 10 s on 16 vCPUs (AMD EPYC).", "r²SCAN single point with independent-particle optics (13 atoms, 144 k-points, 93 bands, k·p interpolation between the k-points): 27 s on 4 vCPUs (Intel Xeon).", "r²SCAN single point with independent-particle optics (13 atoms, 144 k-points, 1 k-point for the optics, 22 empty bands): 9 s on 4 vCPUs (AMD EPYC).", "Together these used 5.1 vCPU-minutes."]}}